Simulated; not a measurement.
{"formula": "Gd5O4(SeO3)2Cl3", "space_group": "C2/m", "property": "electric field gradients and quadrupole couplings", "method": {"name": "r²SCAN", "program": "dft", "known_error": "In our tests on 74 crystals, none a known magnet or with a U, 83 quadrupole couplings lay typically 10% from the measured ones, but small ones can be far off, and in four salts with nearly degenerate d orbitals Fe's Mössbauer splittings were mostly 1.6 to 3 times too large."}, "notes": ["The gradients are for atoms at rest. Vzz is the tensor's principal value of largest size. A coupling is the size of eQVzz/h, for the isotope's tabulated quadrupole moment Q (Stone, IAEA, INDC(NDS)-0833, 2021). A site's number counts its element's sites in the structure's order.", "Spin–orbit coupling is left out, which can move the gradients at and beside Gd. In our tests it moved some heavy elements' by next to nothing, and Bi's in Bi₂Se₃ by over half.", "The gradient at Gd1, Gd2 and Gd3 is less sure than the known error says: in our tests on three metals, Gd's was 0.4 to 1.6 times the measured one.", "The gradients are those of the magnetic state, whose order, uneven filling of the orbitals or slight distortion can give a site a gradient or an asymmetry that the structure's symmetry forbids. Where it makes a site's atoms differ, the largest is given. An NQR line leaves out the hyperfine field of that order, which would split it.", "The remaining notes are on the crystal's structure and ground state.", "The gap in r²SCAN is typically 20 to 30% too narrow, by our tests.", "r²SCAN can choose the wrong magnetic order, or give one to a crystal that really has none."], "caution": "Some of these results are doubtful; see the notes after them.", "values": {"sites": {"Gd1": {"Vzz_1e21_V_per_m2": -18.9, "asymmetry": 0.81, "isotope": "155Gd", "quadrupole_coupling_size_MHz": 582, "highest_NQR_line_MHz": 321}, "Gd2": {"Vzz_1e21_V_per_m2": -11.2, "asymmetry": 0.8, "isotope": "155Gd", "quadrupole_coupling_size_MHz": 343, "highest_NQR_line_MHz": 189}, "Gd3": {"Vzz_1e21_V_per_m2": -14.1, "asymmetry": 0.06, "isotope": "155Gd", "quadrupole_coupling_size_MHz": 432, "highest_NQR_line_MHz": 216}, "Se": {"Vzz_1e21_V_per_m2": -36.6, "asymmetry": 0.1}, "Cl1": {"Vzz_1e21_V_per_m2": 5.65, "asymmetry": 0.05, "Vzz_axis": "towards a neighbouring Gd", "isotope": "35Cl", "quadrupole_coupling_size_MHz": 11.2, "highest_NQR_line_MHz": 5.58}, "Cl2": {"Vzz_1e21_V_per_m2": -2.19, "asymmetry": 0.38, "Vzz_axis": "at 64° to its shortest bond (to Gd)", "isotope": "35Cl", "quadrupole_coupling_size_MHz": 4.33, "highest_NQR_line_MHz": 2.22}, "O1": {"Vzz_1e21_V_per_m2": 13.7, "asymmetry": 0.12, "isotope": "17O", "quadrupole_coupling_size_MHz": 8.48, "highest_NQR_line_MHz": 2.54}, "O2": {"Vzz_1e21_V_per_m2": 13.3, "asymmetry": 0.07, "isotope": "17O", "quadrupole_coupling_size_MHz": 8.21, "highest_NQR_line_MHz": 2.46}, "O3": {"Vzz_1e21_V_per_m2": -1.44, "asymmetry": 0.44, "isotope": "17O", "quadrupole_coupling_size_MHz": 0.89, "highest_NQR_line_MHz": 0.258}}}, "structure": {"cell": {"a": 12.347, "b": 5.493, "c": 9.874, "beta": 89.63}, "sites": [["Gd", "2a", 0, 0, 0], ["Gd", "4i", 0.288, 0, 0.1053], ["Gd", "4i", 0.3995, 0, 0.763], ["Se", "4i", 0.0911, 0, 0.6848], ["Cl", "2d", 0, 0.5, 0.5], ["Cl", "4i", 0.1646, 0, 0.3514], ["O", "4i", 0.2228, 0, 0.7188], ["O", "8j", 0.0548, 0.2364, 0.7938], ["O", "8j", 0.1445, 0.2545, 0.0593]], "relaxed_in": "r²SCAN", "starting_structure": "a calculated one from the Open Quantum Materials Database"}, "ground_state": {"method": "r²SCAN", "program": "dft", "energy_above_hull_meV_per_atom": 0, "magnetic_order": "antiferromagnetic", "kind_of_order_is_decided_in_this_method": false}, "notes_on_the_results": {"notes": ["By Löwdin's projections, Cl1's p orbital along the axis of Vzz holds 1.78 electrons, and the two across it 1.90 each on average; Cl2's p orbital along the axis of Vzz holds 1.88 electrons, and the two across it 1.83 each on average. These counts move charge from anions to cations, so they compare only between sites with like neighbours, and to about 0.03 electron. In our tests an imbalance of under 0.2 electron followed the gradient poorly.", "Where the asymmetry is near 1, Vzz's sign and axis say little.", "The remaining notes are on the crystal's structure and ground state.", "The magnetic order is undecided, since the lowest states are too close to rank with confidence."]}, "run_times": {"this_property": ["r²SCAN single point with electric field gradients (40 atoms, 60 k-points, spin-polarised): 2.2 min on 16 vCPUs (Intel Xeon).", "r²SCAN single point (40 atoms, 60 k-points, spin-polarised): 3.6 min on 16 vCPUs (Intel Xeon).", "Together these used 93 vCPU-minutes."]}}